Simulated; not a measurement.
{"property": "core-level binding energies and their shifts (XPS)", "surface": "Mo(110), with half a layer of O in threefold hollows (2×1)", "species": "SiH2(NEt2)2 (bis(diethylamino)silane), after a reaction on the surface. It is split into C8H21N2Si (bonded to the surface's O) and H (bonded to the surface's Mo). Within the adsorbate 1 Si–H bond opened.", "structure_from": "r²SCAN+rVV10 in our DFT code relaxed it, after a search with a learned potential. That search was for the whole adsorbate and met this product on the way, so other products may lie lower, and the barrier to it wasn't calculated. In that functional it lies at -2.46 eV from the clean slab and the free adsorbate.", "series": ["Core levels of the products of the adsorption of the disubstituted silanes, SiH2X2, on Mo(110), with half a layer of O in threefold hollows (2×1), changing the group X", "Core levels of the products of the adsorption of SiH2(NEt2)2 on metals with adsorbed O, changing the metal, with its usual cover of O", "Core levels of the products of the adsorption of SiH2(NEt2)2 on the metals, nitrides and oxides that meet in selective deposition, changing the surface"], "slab": "The slab was cut from the bulk crystal, with 4 atomic layers. The lowest 2 are held at the bulk's places. Its pattern was then repeated in a wider cell. Here its cell has 104 Mo, 13 O, Si, 22 H, 8 C and 2 N in all, on 1.82 nm², which makes 0.55 of the added species per nm². The pattern of O is borrowed from W(110).", "definition": "A binding energy is the energy that takes one electron out of that atom's core shell, with the other electrons relaxed and the nuclei held, as in the main line of an X-ray photoelectron spectrum (XPS). It counts from the Fermi level. For a shift from a gas, the clean face's work function is added. A shift is this line less the other, so that a positive one is a higher binding energy. Its initial-state part is the change in the depth of the shell's Kohn–Sham level without a hole, and its final-state part is the rest, which is negative where the hole is better screened. Satellites, multiplets and vibrations are left out.", "method": "Plane-wave PAW DFT in VASP 6.6.1, in r²SCAN, RPBE and PBEsol, all on that one structure, with a cutoff of 450 eV, real-space projectors, Gaussian smearing of 0.15 eV, a shifted 3×3 mesh, and the Coulomb kernel cut off across the vacuum. The PAW files are Mo_sv, O, Si_GW, H, C and N_GW. Each energy is the difference of two self-consistent total energies, with and without the hole (ΔSCF). The hole is spherical and has no spin, and the rest of the core is frozen. The runs have no spin. The electron goes to the Fermi level. Our own classical correction, for a charge and its mirror image with the calculated dipole, takes out the repulsion of the hole's periodic images. Charges are Bader's, from critic2, and count the hole's own. They're only a rough guide to a shift, since a hole makes its atom's basin swell, and the border between two atoms of one element moves easily. So a species' gain of Bader electrons overstates what the hole draws from the slab, most of all where its atom is bonded to the surface. A bond here is a distance within about 0.4 Å of the sum of two covalent radii. For H that is 0.3 Å, so a line's fragment may be named without an H that bridges to the surface.", "scale": "The calculation gives only differences, so each functional is made to match one measured line of each element, which no shift depends on: Si 2p3/2 at 107.1 eV in SiH4 gas (our estimate from the 107.3 eV that Ozaki et al., 2016 give for Si 2p, which we take for the doublet's centre); N 1s at 405.52 eV in NH3 gas (as given by Jana and Herbert, 2023); C 1s at 290.84 eV in CH4 gas (as given by Wang and Chong, 2025); O 1s at 539.9 eV in H2O gas (as given by Ozaki et al., 2016); Mo 3d5/2 at 227.9 eV from the Fermi level in molybdenum (as given by the X-Ray Data Booklet).", "known_errors": "Our lab check was on faces of metals, clean and with atoms or small molecules. r²SCAN missed 19 measured shifts of the substrate's own top atoms by 0.07 eV on average, or 20% of their mean size (RPBE by 0.06 eV and PBEsol by 0.06 eV), and by 0.1 at most, and had the right sign in 15 of the 15 of 0.2 eV or more. It missed 34 binding energies by 0.20 eV on average, or 0.05% (RPBE by 0.26 eV and PBEsol by 0.27 eV), and by 0.7 at most. In a change of those from one species or surface to another it missed by 0.29 eV, or 23% of the changes' mean size. That met our own marks. It had no case like this one, with such a species on this sort of substrate, so these values' errors may be larger. On the molecules by which we chose the PAW files, r²SCAN's shifts differed on average from those of all-electron PySCF, whose whole core relaxes, by 0.18 eV for Si (7%; 6 molecules; 0.11 eV in the final-state part alone), 0.04 eV for N (1%; 8 molecules; 0.02 eV in the final-state part alone), 0.05 eV for C (1%; 10 molecules; 0.03 eV in the final-state part alone), 0.03 eV for O (2%; 8 molecules; 0.05 eV in the final-state part alone) and 0.17 eV for Mo (3%; 4 molecules; 0.04 eV in the final-state part alone). In tests on Al, Cu or Ru, a line moved by 0.02 eV on average and 0.07 at most with the holes twice as far apart, at the same coverage (6 holes, in PBEsol); by 0.01 eV on average and 0.02 at most with a finer k-mesh (6 holes, in PBEsol); by 0.04 eV on average and 0.14 at most with a cutoff of 600 eV and exact projectors (6 holes, in r²SCAN). At the top of a tall species the holes' distance moved one by 0.11 eV. No thicker slab of a metal was tested. No shift of a surface species from a free molecule was checked against measurements, and such a one also has the error of the face's vacuum level. The lines are for this coverage, and include the field of the species in the other cells. In three PBEsol tests outside metals, a quarter of the coverage moved a line by 0.14 to 0.37 eV, or 14 to 27% of the species' change to the vacuum level. A line also depends on its structure: bonds 0.02 Å shorter moved one molecule's Hf 4f by 0.22 eV.", "substrate": {"about": "Its own lines are of a hole in a supercell of 64 atoms of the bulk crystal, at the slab's calculated lattice. The scales' crystals have lattices of their own, so even a pure metal's line can differ a little from the one that sets its scale.", "binding_energy_eV": {"Mo 3d5/2": {"r²SCAN": 227.9, "RPBE": 227.9, "PBEsol": 227.9}}, "clean_face's_work_function_eV": {"r²SCAN": 5.09, "RPBE": 4.9, "PBEsol": 5.16}, "work_function_with_the_species_in_r²SCAN_eV": 4.35}, "lines": [{"line": "Si 2p3/2", "atom": "Si1", "which_is": "Si in C8H21N2Si, bonded to H and 2 N, and to O of the surface", "atoms_like_it_with_itself": 1, "bond_lengths_ang": {"H": [1.47], "N": [1.7, 1.7], "surface O": [1.71]}, "height_over_the_clean_face's_outermost_heavy_atom_ang": 1.9, "binding_energy_eV": {"r²SCAN": 101.24, "RPBE": 101.23, "PBEsol": 101.12}, "shifts": [{"from": "free SiH2(NEt2)2's Si bonded to 2 H and 2 N", "eV": {"r²SCAN": 0.22, "RPBE": 0.11, "PBEsol": 0.22}, "initial-state_part_in_r²SCAN_eV": 1.87, "final-state_part_in_r²SCAN_eV": -1.65}], "in_r²SCAN": {"bader_charge_without_and_with_the_hole_e": [3.0, 2.8], "species'_gain_of_bader_electrons_with_the_hole": 0.41, "correction_for_the_hole's_images_already_included_eV": -0.06}}, {"line": "N 1s", "atom": "N2", "which_is": "N in C8H21N2Si, bonded to 2 C and Si", "atoms_like_it_with_itself": 2, "bond_lengths_ang": {"C": [1.46, 1.47], "Si": [1.7]}, "height_over_the_clean_face's_outermost_heavy_atom_ang": 2.6, "binding_energy_eV": {"r²SCAN": 398.11, "RPBE": 398.18, "PBEsol": 398.23}, "shifts": [{"from": "free SiH2(NEt2)2's N bonded to 2 C and Si", "eV": {"r²SCAN": -0.34, "RPBE": -0.4, "PBEsol": -0.32}, "initial-state_part_in_r²SCAN_eV": 1.19, "final-state_part_in_r²SCAN_eV": -1.53}], "in_r²SCAN": {"bader_charge_without_and_with_the_hole_e": [-1.57, -1.34], "species'_gain_of_bader_electrons_with_the_hole": 0.25, "range_of_the_like_atoms'_initial-state_shifts_from_this_one_eV": [0.0, 0.13], "correction_for_the_hole's_images_already_included_eV": -0.11}}, {"line": "C 1s", "atom": "C3", "which_is": "C in C8H21N2Si, bonded to 2 H, N and C", "atoms_like_it_with_itself": 4, "bond_lengths_ang": {"H": [1.09, 1.1], "N": [1.47], "C": [1.52]}, "height_over_the_clean_face's_outermost_heavy_atom_ang": 2.9, "binding_energy_eV": {"r²SCAN": 285.59, "RPBE": 285.65, "PBEsol": 285.56}, "shifts": [{"from": "free SiH2(NEt2)2's C bonded to 2 H, N and C", "eV": {"r²SCAN": -0.47, "RPBE": -0.53, "PBEsol": -0.46}, "initial-state_part_in_r²SCAN_eV": 1.0, "final-state_part_in_r²SCAN_eV": -1.47}], "in_r²SCAN": {"bader_charge_without_and_with_the_hole_e": [0.37, -0.73], "species'_gain_of_bader_electrons_with_the_hole": 0.23, "range_of_the_like_atoms'_initial-state_shifts_from_this_one_eV": [-0.1, 0.25], "correction_for_the_hole's_images_already_included_eV": -0.12}}, {"line": "C 1s", "atom": "C4", "which_is": "C in C8H21N2Si, bonded to 3 H and C", "atoms_like_it_with_itself": 4, "bond_lengths_ang": {"H": [1.09, 1.09, 1.09], "C": [1.52]}, "height_over_the_clean_face's_outermost_heavy_atom_ang": 4.6, "doubt": "With a hole in every cell the work function is under 2 eV, so the species probably draws too many electrons. In one such test, putting the holes twice as far apart cut those by 30%, and the line by 0.11 eV.", "binding_energy_eV": {"r²SCAN": 285.0, "RPBE": 285.19, "PBEsol": 285.04}, "shifts": [{"from": "free SiH2(NEt2)2's C bonded to 3 H and C", "eV": {"r²SCAN": -0.1, "RPBE": -0.07, "PBEsol": -0.03}, "initial-state_part_in_r²SCAN_eV": 0.92, "final-state_part_in_r²SCAN_eV": -1.02}], "in_r²SCAN": {"bader_charge_without_and_with_the_hole_e": [-0.01, -1.09], "species'_gain_of_bader_electrons_with_the_hole": 0.21, "range_of_the_like_atoms'_initial-state_shifts_from_this_one_eV": [-0.02, 0.1], "correction_for_the_hole's_images_already_included_eV": -0.33}}, {"line": "O 1s", "atom": "O5", "which_is": "surface O bonded to 3 Mo, and to Si of the species", "atoms_like_it_with_itself": 1, "bond_lengths_ang": {"Mo": [2.12, 2.21, 2.22], "species Si": [1.71]}, "height_over_the_clean_face's_outermost_heavy_atom_ang": 0.2, "binding_energy_eV": {"r²SCAN": 531.32, "RPBE": 531.32, "PBEsol": 531.52}, "in_r²SCAN": {"bader_charge_without_and_with_the_hole_e": [-1.42, -0.91], "correction_for_the_hole's_images_already_included_eV": -0.01}}, {"line": "Mo 3d5/2", "atom": "Mo6", "which_is": "surface Mo bonded to O, H and 10 Mo", "atoms_like_it_with_itself": 2, "bond_lengths_ang": {"O": [2.04], "H": [2.11], "Mo": "2.61 to 3.21"}, "height_over_the_clean_face's_outermost_heavy_atom_ang": -1.2, "binding_energy_eV": {"r²SCAN": 228.02, "RPBE": 227.98, "PBEsol": 227.97}, "shifts": [{"from": "the substrate's own line", "eV": {"r²SCAN": 0.13, "RPBE": 0.08, "PBEsol": 0.08}, "initial-state_part_in_r²SCAN_eV": 0.27, "final-state_part_in_r²SCAN_eV": -0.14}], "in_r²SCAN": {"bader_charge_without_and_with_the_hole_e": [0.47, 0.02], "correction_for_the_hole's_images_already_included_eV": 0.0}}, {"line": "Mo 3d5/2", "atom": "Mo7", "which_is": "surface Mo bonded to H, 2 O and 10 Mo", "atoms_like_it_with_itself": 1, "bond_lengths_ang": {"H": [2.0], "O": [2.04, 2.21], "Mo": "2.64 to 3.19"}, "height_over_the_clean_face's_outermost_heavy_atom_ang": -1.1, "binding_energy_eV": {"r²SCAN": 228.17, "RPBE": 228.13, "PBEsol": 228.12}, "shifts": [{"from": "the substrate's own line", "eV": {"r²SCAN": 0.27, "RPBE": 0.23, "PBEsol": 0.23}, "initial-state_part_in_r²SCAN_eV": 0.39, "final-state_part_in_r²SCAN_eV": -0.12}], "in_r²SCAN": {"bader_charge_without_and_with_the_hole_e": [0.61, 0.15], "correction_for_the_hole's_images_already_included_eV": 0.0}}], "agreement_of_the_functionals": {"shifts_whose_sign_they_agree_on": 4, "shifts_whose_sign_they_disagree_on": 0, "other_shifts_within_0.1_eV_of_zero_in_one_or_more": 2, "their_mean_span": "0.07 eV, or 28% of the shifts' mean size"}, "clean_face's_top_atoms'_binding_energies_in_r²SCAN_eV": ["O bonded to 3 Mo, 0.0 Å deep: 530.12", "Mo bonded to 2 O and 10 Mo, 1.1 Å deep: 228.29", "Mo bonded to O and 10 Mo, 1.2 Å deep: 228.05", "Mo bonded to 14 Mo, 3.4 Å deep: 228.01"], "structure": {"about": "In Å, with z along the outward normal. The atoms with lines are numbered, and the rest of the species and the slab's nearest atoms follow.", "cell_ang": [[13.704, 0.0, 0.0], [-5.41, 13.261, 0.0], [0.0, 0.0, 23.0]], "atoms": ["Si1 0.00 0.00 0.00", "N2 -1.54 -0.14 0.70", "C3 -2.16 -1.44 0.94", "C4 -2.47 1.08 2.66", "O5 -0.14 0.21 -1.69", "Mo6 1.73 -4.29 -3.12", "Mo7 0.84 -1.23 -3.06", "H 0.70 -1.28 0.20", "C 0.55 3.67 1.26", "C 0.74 2.68 0.13", "N 0.96 1.30 0.53", "C 2.11 1.07 1.40", "C 3.44 1.47 0.78", "H -0.26 3.37 1.92", "H 1.46 3.77 1.86", "H 0.32 4.66 0.85", "H -0.15 2.71 -0.52", "H 1.57 3.03 -0.51", "H 1.97 1.59 2.36", "H 2.13 0.00 1.64", "H 3.48 2.53 0.53", "H 3.62 0.90 -0.13", "H 4.26 1.27 1.47", "C -3.60 -1.55 0.47", "C -2.29 1.03 1.15", "H -3.69 -1.22 -0.58", "H -4.27 -0.92 1.06", "H -3.95 -2.58 0.52", "H -2.11 -1.69 2.01", "H -1.56 -2.20 0.43", "H -1.76 1.93 0.82", "H -3.27 1.07 0.65", "H -3.05 0.22 3.03", "H -1.50 1.07 3.17", "H -3.01 1.98 2.95", "H 0.61 -2.90 -1.98", "O 2.48 -0.81 -1.92", "O 1.36 -5.91 -1.93", "Mo -1.72 -0.23 -3.04", "Mo 0.30 1.82 -3.15", "Mo 3.36 -2.26 -3.06", "Mo -0.86 -3.26 -3.09", "Mo 1.93 -5.84 -5.26", "Mo 4.21 -5.30 -3.11", "O -2.59 1.26 -1.94", "Mo 0.48 0.28 -5.27", "Mo 1.88 3.84 -3.07", "Mo 1.22 -2.79 -5.32", "O 3.53 4.29 -1.94", "Mo -3.33 -2.24 -3.10", "O 1.00 5.32 -1.94", "O -3.68 -3.87 -1.94", "Mo 2.76 0.80 -3.11", "Mo -0.29 -6.34 -3.05", "Mo 3.75 -3.80 -5.32", "Mo 2.24 -7.36 -3.05", "Mo 3.02 -0.74 -5.27", "Mo -1.30 -1.76 -5.31", "Mo -0.60 -4.83 -5.26"]}, "run_times": ["the ground state of a slab in VASP, in PBEsol and then RPBE and then r²SCAN (150 atoms): 5,794 s on 32 vCPUs (AMD EPYC).", "a core hole of a slab in VASP, in PBEsol and then RPBE and then r²SCAN, 7 runs (150 atoms): 6,070 to 11,605 s each on 32 vCPUs (AMD EPYC, Intel Xeon)."]}